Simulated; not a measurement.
{"formula": "Ni2TiGa", "space_group": "Fm-3m", "property": "relaxed structure and ground state", "method": {"name": "r²SCAN+D4", "program": "dft", "in_general": "The crystal is relaxed with density functional theory in a plane-wave PAW code, using r²SCAN+D4, with spin. That is r²SCAN, a meta-GGA functional, with the D4 correction for dispersion forces. DFT starts from a learned potential's guess (PET-MAD or PET-OMat) where that lies near the starting structure, and from the starting structure too where the guess goes far. A few collinear magnetic orders are tried wherever a moment survives, and the relaxation keeps the starting symmetry unless such an order lowers it. All this is at 0 K, for perfectly ordered crystals, without zero-point energy, spin–orbit coupling or a Hubbard U. D4 adds an attraction between pairs of atoms, whose strength goes by their elements, their numbers of neighbours and their estimated charges, and a term for triples. For many elements the pairs' strength can change abruptly with the number of neighbours, which put steps of up to 40 meV per atom in the energies of their measured crystals as we scaled the cells. Such steps turned up with Be, Na, Mg, K, Ca, Cr, Mn, Fe, Co, Ni, Rb, Sr, Tc, Ru, Pd, In, Sn, Cs, Ba, Eu, Re, Os, Tl and Pb, though seldom with some of them. Smaller ones, of up to about 7 meV per atom, also turned up with some of the other elements, most often Mo and W."}, "notes": ["The dispersion term of r²SCAN+D4 can change abruptly with an atom's number of neighbours. As we scaled measured crystals' cells, this put steps of up to 12 meV per atom in the energies of some with Ni. We didn't check this crystal or its elements' references for such a step. One could make its cell and energy wrong."], "values": {"volume_Å3_per_atom": 12.29, "density_g_per_cm3": 7.93, "formation_energy_eV_per_atom": -0.564, "band_gap_eV": 0.0, "magnetic_order": "none"}, "structure": {"cell": {"a": 5.816}, "sites": [["Ni", "8c", 0.25, 0.25, 0.25], ["Ti", "4a", 0, 0, 0], ["Ga", "4b", 0.5, 0.5, 0.5]], "relaxed_in": "r²SCAN+D4", "starting_structure": "a measured one from the Crystallography Open Database", "before_relaxation": {"space_group": "Fm-3m", "cell": {"a": 5.88}, "sites": [["Ni", "8c", 0.25, 0.25, 0.25], ["Ti", "4a", 0, 0, 0], ["Ga", "4b", 0.5, 0.5, 0.5]]}}, "measured": ["Measured at an unlisted temperature: a = 5.880 Å (Dopovidi Akademii Nauk Ukrains'koi RSR, page 1329, 1962; COD 1522461). The relaxed volume is 3.2% smaller."], "notes_on_the_results": {"notes": ["Relaxed Ni₂TiGa: space group Fm-3m, 4 atoms in the primitive cell, 12.29 Å³ per atom, 7.93 g/cm³", "Neighbours: Ni has 4 Ti at 2.52 Å, 4 Ga at 2.52 Å and 6 Ni at 2.91 Å. Ti has 8 Ni at 2.52 Å and 6 Ga at 2.91 Å. Ga has 8 Ni at 2.52 Å and 6 Ti at 2.91 Å.", "Formation energy: −0.564 eV per atom, from ferromagnetic fcc Ni (space group Fm-3m), ω-Ti (space group P6/mmm; r²SCAN+D4 puts this form 18 meV per atom lower than hcp Ti) and α-Ga (space group Cmce).", "Magnetism: no moments. No lower state came from starting with parallel or opposed spins.", "Band gap (r²SCAN+D4): none, so it is a metal. The density of states at the Fermi level, averaged over about 0.1 eV, is 0.83 per eV per atom."]}, "run_times": {"this_calculation": ["r²SCAN+D4 single point, 16 runs: from 4 s (4 atoms, 6×6×6 k-mesh, spin-polarised) to 12 s (8 atoms, 432 k-points, spin-polarised, light settings) on 4 vCPUs, summing to 1.9 min.", "r²SCAN+D4 relaxation, 2 runs (4 atoms): 4 s (9×9×9 k-mesh, 5 steps) and 7 s (16×16×16 k-mesh, 2 steps) on 4 vCPUs (AMD EPYC).", "r²SCAN+D4 single point with band energies (4 atoms, 1,024 k-points, bands at 145 k-points): 4 s on 4 vCPUs (AMD EPYC).", "Together these used 8.4 vCPU-minutes."]}}